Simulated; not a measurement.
{"formula": "EuMgF4", "space_group": "Cmcm", "property": "dielectric response", "method": {"name": "r²SCAN finite displacements for the vibrations and the Born charges, by forces and Berry phases, and HSE06 perturbation theory for the electronic permittivity, at 0 K, in its magnetic order", "program": "dft", "known_error": "In our tests of this method on magnetic insulators in which HSE06 gave a value, most of them with a U, the electronic permittivity was typically 5% from the measured one (12 crystals, whose mean errors reached 10%), and the static one typically 7% (15, many measured at room temperature, whose mean errors reached 21%)."}, "notes": ["Perturbation theory here doesn't take r²SCAN with spin, so the electronic permittivity is HSE06's, on the same structure. In our tests HSE06's electronic permittivity was 5% below the measured one in MnO, but 20 and 51% above it in two compounds of Eu.", "The indices and the reflectance, at normal incidence, hold well below the gap and above the vibrations, and the polarisability is by Clausius and Mossotti's relation. A single permittivity is a mean over directions, and the single index and the reflectance follow from the mean electronic permittivity. The principal indices are listed lowest first, and the birefringence is their spread.", "Tensors have x along a and y in the plane of a and b, and a Born tensor is that of the atom at its site's listed position, with a row for each direction of the field. An element's sites are numbered in the structure's order.", "The listed frequencies are harmonic, at Γ and transverse, with each degenerate set given once, and a negative one is imaginary. Stability away from Γ wasn't calculated.", "The remaining notes are on the crystal's structure and ground state.", "A real form can lie above another if it is made at high pressure or temperature. DFT can also misrank two forms, as r²SCAN puts rutile above anatase, and hcp Co above bcc.", "r²SCAN can make the volume of a compound of divalent Eu 5% too small.", "r²SCAN puts europium's filled 4f states too high, so the real gap may be much wider than r²SCAN's.", "r²SCAN can choose the wrong magnetic order, or give one to a crystal that really has none."], "caution": "Some of these results are doubtful; see the notes after them.", "values": {"static_permittivity": null, "electronic_permittivity": 2.22, "ionic_permittivity": null, "refractive_index": 1.49, "principal_refractive_indices": [1.467, 1.501, 1.503], "birefringence": 0.036, "reflectance_below_the_gap": 0.039, "electronic_polarisability_Å3_per_formula_unit": 5.56, "static_permittivity_tensor": null, "electronic_permittivity_tensor": [[2.26, 0, 0], [0, 2.15, 0], [0, 0, 2.25]], "born_charges_e": [{"site": "Eu", "mean": 2.59, "tensor": [[2.79, 0, 0], [0, 2.25, 0], [0, 0, 2.73]]}, {"site": "Mg", "mean": 2.01, "tensor": [[1.98, 0, 0], [0, 2.03, 0], [0, 0, 2.01]]}, {"site": "F1", "mean": -1.09, "tensor": [[-0.91, 0, 0], [0, -1.27, -0.12], [0, -0.12, -1.09]]}, {"site": "F2", "mean": -1.12, "tensor": [[-1.27, 0, 0], [0, -0.89, 0], [0, 0, -1.2]]}, {"site": "F3", "mean": -1.19, "tensor": [[-1.3, 0, 0], [0, -1.06, -0.1], [0, -0.15, -1.22]]}], "infrared_active_frequencies_cm-1": [-111, 78, 82, 92, 177, 192, 213, 271, 292, 303, 337, 346, 430, 435, 580, 610], "permittivity_that_each_adds": null, "other_optical_frequencies_cm-1": [78, 79, 80, 123, 130, 189, 195, 204, 255, 289, 319, 324, 334, 356, 428, 479, 509], "highest_polar_longitudinal_frequency_cm-1": 652}, "structure": {"cell": {"a": 4.04, "b": 14.453, "c": 5.515}, "sites": [["Eu", "4c", 0, 0.3396, 0.25], ["Mg", "4c", 0, 0.0911, 0.25], ["F", "4a", 0, 0, 0], ["F", "4c", 0, 0.5991, 0.25], ["F", "8f", 0, 0.1886, 0.0022]], "relaxed_in": "r²SCAN", "starting_structure": "a calculated one from the Materials Project"}, "ground_state": {"method": "r²SCAN", "program": "dft", "energy_above_hull_meV_per_atom": 54, "magnetic_order": "ferromagnetic", "kind_of_order_is_decided_in_this_method": false}, "notes_on_the_results": {"notes": ["The static permittivity is too unsure to count as a result. A vibration at Γ is imaginary, at 111i cm⁻¹, so in r²SCAN the crystal would distort, unless zero-point motion or heat holds it. The ions' response holds only at a minimum. Moving the atoms along the vibration at 111i cm⁻¹ would lower the space group to Cmc2_1. From the electrons and the real vibrations alone, the static permittivity would be 9.51 along a, 13.7 along b and 13.3 along c, with a mean of 12.2. That leaves out a polar vibration that came out imaginary or at zero, so a real crystal's value may be far higher for a field along that vibration's dipole.", "The lowest optical vibration's kinetic energy is 92% F, and the highest one's 74% F and 25% Mg.", "By site, the lowest vibration's kinetic energy is 78% F1 and 14% F3.", "Where the gap without exact exchange is narrow or closed, as it is here, HSE06's electronic permittivity can be far off.", "The structure's symmetry forbids piezoelectricity.", "For comparison, the crystal was relaxed again and calculated wholly in PBEsol, with a U of 8.8 eV on Eu. Its volume there is 1.8% larger. Its gap on the k-mesh is then 4.23 eV. That gives a mean electronic permittivity of 2.34 and no firm static one, with the lowest vibration at 105i cm⁻¹. That relaxation, and any run in PBEsol with phonons or Berry phases, count in this record's times, but not in its values.", "The remaining notes are on the crystal's structure and ground state.", "Another structure of this formula, one built by analogy in space group Cmc2_1, lies 35 meV per atom below the crystal.", "The magnetic order is undecided, since the lowest states are too close to rank with confidence.", "The gap depends on the order: in r²SCAN and on the same k-points, another state, with opposed spins and no net moment, has a gap that is 0.21 eV wider."]}, "run_times": {"this_property": ["r²SCAN finite-difference Γ-point phonons with their ground state (12 atoms, 240 k-points, spin-polarised): 3.1 min on 16 vCPUs (AMD EPYC).", "r²SCAN single point with Berry-phase polarisation, 16 runs (12 atoms, 567 k-points, spin-polarised): 12 to 85 s each on 16 vCPUs, summing to 8.8 min.", "HSE06 single point (12 atoms, 48 k-points, spin-polarised): 25 s on 16 vCPUs (AMD EPYC).", "HSE06 DFPT permittivity and Born charges with their ground state (12 atoms, 48 k-points, further k-points of its own for the field's response, spin-polarised): 5.1 min on 32 vCPUs (Intel Xeon).", "PBEsol+U single point, 2 runs (12 atoms, spin-polarised): 11 s (72 k-points) and 18 s (216 k-points) on 4 vCPUs (AMD EPYC).", "PBEsol+U relaxation (12 atoms, 72 k-points, spin-polarised, 7 steps): 25 s on 4 vCPUs (AMD EPYC).", "PBEsol+U single point with band energies (12 atoms, 216 k-points, bands at 84 k-points, spin-polarised): 15 s on 16 vCPUs (AMD EPYC).", "PBEsol+U single point with band energies (12 atoms, 216 k-points, bands at 15 k-points, spin-polarised): 18 s on 4 vCPUs (AMD EPYC).", "PBEsol+U DFPT Γ-point phonons, permittivity and Born charges with their ground state (12 atoms, 48 k-points, further k-points of its own for the field's response, spin-polarised): 31 s on 16 vCPUs (AMD EPYC).", "Together these used 6.3 vCPU-hours."]}}